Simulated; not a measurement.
{"formula": "La10Ga3Te3", "space_group": "P-62m", "property": "electric field gradients and quadrupole couplings", "method": {"name": "r²SCAN", "program": "dft", "known_error": "In our tests on 74 crystals, none a known magnet or with a U, 83 quadrupole couplings lay typically 10% from the measured ones, but small ones can be far off, and in four salts with nearly degenerate d orbitals Fe's Mössbauer splittings were mostly 1.6 to 3 times too large."}, "notes": ["The gradients are for atoms at rest. Vzz is the tensor's principal value of largest size. A coupling is the size of eQVzz/h, for the isotope's tabulated quadrupole moment Q (Stone, IAEA, INDC(NDS)-0833, 2021). A site's number counts its element's sites in the structure's order.", "Spin–orbit coupling is left out, which can move the gradients at and beside Te. In our tests it moved some heavy elements' by next to nothing, and Bi's in Bi₂Se₃ by over half.", "At La1, La2, La3 and Te, a coarser mesh of k-points may change the gradient by up to a quarter, or by 0.04 × 10²¹ V/m² where it is small.", "The gradients are those of the magnetic state, whose order, uneven filling of the orbitals or slight distortion can give a site a gradient or an asymmetry that the structure's symmetry forbids. Where it makes a site's atoms differ, the largest is given. An NQR line leaves out the hyperfine field of that order, which would split it."], "caution": "Some of these results are doubtful; see the notes after them.", "values": {"sites": {"La1": {"Vzz_1e21_V_per_m2": -15.1, "asymmetry": 0.32, "isotope": "139La", "quadrupole_coupling_size_MHz": 75.2, "highest_NQR_line_MHz": 16.0}, "La2": {"Vzz_1e21_V_per_m2": 3.35, "asymmetry": 0.99, "isotope": "139La", "quadrupole_coupling_size_MHz": 16.7, "highest_NQR_line_MHz": 3.2}, "La3": {"Vzz_1e21_V_per_m2": 13.8, "asymmetry": 0.0, "isotope": "139La", "quadrupole_coupling_size_MHz": 68.6, "highest_NQR_line_MHz": 14.7}, "Ga": {"Vzz_1e21_V_per_m2": -2.84, "asymmetry": 0.75, "Vzz_axis": "at right angles to c", "isotope": "69Ga", "quadrupole_coupling_size_MHz": 11.7, "highest_NQR_line_MHz": 6.39}, "Te": {"Vzz_1e21_V_per_m2": 3.74, "asymmetry": 0.24}}}, "structure": {"cell": {"a": 9.467, "c": 6.618}, "sites": [["La", "3f", 0.2544, 0, 0], ["La", "3g", 0.7437, 0, 0.5], ["La", "4h", "1/3", "2/3", 0.2443], ["Ga", "3f", 0.6195, 0, 0], ["Te", "3g", 0.3834, 0, 0.5]], "relaxed_in": "r²SCAN", "starting_structure": "a calculated one from the Alexandria database"}, "ground_state": {"method": "r²SCAN", "program": "dft", "energy_above_hull_meV_per_atom": 78, "magnetic_order": "ferromagnetic", "kind_of_order_is_decided_in_this_method": false}, "notes_on_the_results": {"notes": ["By Löwdin's projections, Ga's p orbital along the axis of Vzz holds 0.85 electrons, and the two across it 0.82 each on average. These counts move charge from anions to cations, so they compare only between sites with like neighbours, and to about 0.03 electron. In our tests an imbalance of under 0.2 electron followed the gradient poorly.", "Where the asymmetry is near 1, Vzz's sign and axis say little.", "The remaining notes are on the crystal's structure and ground state.", "The magnetic order is undecided, since the lowest states are too close to rank with confidence. DFT often gives a metal weak moments that the real one lacks, so this one's may not be real."]}, "run_times": {"this_property": ["r²SCAN single point with electric field gradients, 2 runs (16 atoms, spin-polarised): 17 min (216 k-points) and 23 min (490 k-points) on 16 vCPUs (Intel Xeon).", "r²SCAN single point (16 atoms, 216 k-points, spin-polarised): 16 min on 16 vCPUs (Intel Xeon).", "Together these used 15 vCPU-hours."]}}